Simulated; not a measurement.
{"formula": "Hf2Pd2InBi", "space_group": "I-42d", "property": "Seebeck coefficient against doping and temperature", "of": {"carriers": "electrons"}, "method": {"name": "Boltzmann equation at a constant relaxation time, on HSE06's bands with spin–orbit coupling, as our own script fitted them to its levels and r²SCAN's", "program": "The DFT code and BoltzTraP2 26.3.1", "known_error": "In our tests on 16 doped crystals with gaps under 1 eV in r²SCAN, it missed 66 measured coefficients by 20 μV/K in the median, and nine in ten by under 70."}, "notes": ["BoltzTraP2 interpolated the bands from 277 k-points that symmetry leaves distinct, and misses further points near the edges by about 4 meV.", "In an intermetallic compound of a transition metal, HSE06 can make the gap far too wide.", "The undoped values hang on the gap, and the coefficient above all on the assumption that electrons and holes have the same relaxation time. At 300 K they hold only for a perfect crystal, since a real one's defects can outnumber so few carriers.", "Each mass is that of one parabolic band with as many electrons and the same conductivity or Seebeck coefficient. Those are of the electrons alone, and count the undoped crystal's own among them.", "The values without an axis are for grains of all orientations side by side.", "While one sign of carrier conducts, the coefficient depends on how the relaxation time changes with energy, and not on its length. The second set of values has scattering in proportion to the density of states, which in doped crystals missed measurements by more, nearly always falling short, and sometimes had the wrong sign.", "The highest power factor is sought among the dopings of 10¹⁷ to 10²¹ per cm³ that give the coefficient the carriers' own sign, and leave the Fermi level within 0.5 eV of the gap.", "Doping only moves the Fermi level in the static crystal's bands, which is crude at 10²¹ per cm³. Phonon drag and polarons are left out, and whether the crystal can be so doped or so heated isn't calculated.", "The remaining notes are on the crystal's structure and ground state.", "Without spin–orbit coupling, the gap in r²SCAN of a compound of Pb, Bi or Po can be far wider than the real one, as it is in PbTe and Bi₂Te₃."], "caution": "Some of these results are doubtful; see the notes after them.", "values": {"net_doping_per_cm3": [1e+18, 1e+19, 1e+20, 1e+21], "seebeck_coefficient_microvolt_per_K": {"300 K": [-505, -313, -147, -36], "600 K": [-258, -398, -222, -74], "900 K": [-76, -201, -264, -108]}, "seebeck_coefficient_with_scattering_by_density_of_states_microvolt_per_K": {"300 K": [-393, -207, -92, -17], "600 K": [-316, -325, -161, -40], "900 K": [-148, -223, -206, -64]}, "seebeck_coefficient_by_axis_microvolt_per_K": {"a": {"300 K": [-489, -298, -139, -40], "600 K": [-261, -393, -220, -79], "900 K": [-80, -204, -266, -113]}, "c": {"300 K": [-556, -358, -163, -28], "600 K": [-252, -410, -227, -63], "900 K": [-68, -194, -260, -96]}}, "conductivity_over_relaxation_time_1e18_per_ohm_m_s": {"300 K": [0.059, 0.59, 5.7, 46], "600 K": [0.14, 0.56, 5.4, 45], "900 K": [0.98, 1.1, 5.1, 44]}, "conductivity_over_relaxation_time_by_axis_1e18_per_ohm_m_s": {"a": {"300 K": [0.067, 0.66, 5.9, 48], "600 K": [0.14, 0.59, 5.5, 47], "900 K": [1.0, 1.2, 5.3, 46]}, "c": {"300 K": [0.042, 0.44, 5.4, 43], "600 K": [0.13, 0.52, 5.2, 41], "900 K": [0.94, 1.1, 4.9, 39]}}, "undoped_seebeck_coefficient_microvolt_per_K": {"300 K": -194, "600 K": -87, "900 K": -59}, "undoped_seebeck_coefficient_with_scattering_by_density_of_states_microvolt_per_K": {"300 K": -534, "600 K": -216, "900 K": -137}, "undoped_seebeck_coefficient_by_axis_microvolt_per_K": {"a": {"300 K": -245, "600 K": -93, "900 K": -63}, "c": {"300 K": -56, "600 K": -74, "900 K": -52}}, "undoped_conductivity_over_relaxation_time_1e18_per_ohm_m_s": {"300 K": 0.00042, "600 K": 0.12, "900 K": 0.97}, "undoped_conductivity_over_relaxation_time_by_axis_1e18_per_ohm_m_s": {"a": {"300 K": 0.00046, "600 K": 0.12, "900 K": 1.0}, "c": {"300 K": 0.00035, "600 K": 0.11, "900 K": 0.93}}, "undoped_carriers_of_each_sign_per_cm3": {"300 K": 4400000000000000.0, "600 K": 1.3e+18, "900 K": 1.1e+19}, "fermi_level_above_the_conduction_band_bottom_eV": {"300 K": [-0.07, -0.01, 0.07, 0.28], "600 K": [-0.19, -0.1, 0.04, 0.27], "900 K": [-0.2, -0.17, -0.02, 0.26]}, "conductivity_mass_in_electron_masses": {"300 K": [0.48, 0.48, 0.49, 0.61], "600 K": [0.51, 0.51, 0.52, 0.62], "900 K": [0.55, 0.55, 0.56, 0.64]}, "seebeck_mass_in_electron_masses": {"300 K": [1.1, 1.1, 1.3, 1.2], "600 K": [1.2, 1.2, 1.3, 1.3], "900 K": [1.3, 1.3, 1.3, 1.3]}, "highest_power_factor_over_relaxation_time_1e10_W_per_m_K2_s": {"300 K": 12, "600 K": 31, "900 K": 53}, "doping_at_that_power_factor_per_cm3": {"300 K": 1e+20, "600 K": 3e+20, "900 K": 6e+20}, "seebeck_coefficient_at_that_power_factor_microvolt_per_K": {"300 K": -132, "600 K": -148, "900 K": -142}, "gap_of_these_bands_eV": 0.46}, "structure": {"cell": {"a": 6.383, "c": 12.807}, "sites": [["Hf", "8c", 0, 0, 0.2441], ["Pd", "8d", 0.2478, 0.25, 0.125], ["In", "4a", 0, 0, 0], ["Bi", "4b", 0, 0, 0.5]], "relaxed_in": "r²SCAN", "starting_structure": "a calculated one from the Open Quantum Materials Database"}, "ground_state": {"method": "r²SCAN", "program": "dft", "energy_above_hull_meV_per_atom": 0, "magnetic_order": "none"}, "notes_on_the_results": {"notes": ["The bands are r²SCAN's, corrected by a fit to HSE06's own levels at 35 k-points. Near the edges the fit misses a point that is left out of it by about 4 meV, on average.", "The bands have a gap of 0.46 eV, against a gap of 0.38 eV in r²SCAN with spin–orbit coupling.", "Within 0.3 eV of their bottom, the conduction bands have minima at Γ (one valley), at a point near k = (0.11, 0, 1) (4 valleys, 0.04 eV higher) and at the zone-boundary point k = (0, 0, 1) (one valley, 0.07 eV higher). Here k is in the reciprocal axes of the conventional cell. Valleys with a barrier of under 15 meV between them count as one.", "The undoped crystal's own electrons and holes change the coefficient by 10 μV/K or more up to 10¹⁹ per cm³ at 600 K and up to 10¹⁹ at 900 K, and the second set's often at heavier doping and lower temperature too. Those values hang on the gap, and on giving electrons and holes the same relaxation time."]}, "run_times": {"this_property": ["r²SCAN+SOC single point with band energies, 9 runs (12 atoms, 75 k-points): from 37 s (bands at 5 k-points) to 1.9 min (bands at 45 k-points) on 16 vCPUs (Intel Xeon), summing to 11 min.", "Gaussian-process model of a hybrid's correction to the bands, 3 runs: 2 s each on 4 vCPUs (Intel Xeon), summing to 6 s.", "HSE06+SOC single point with band energies, 5 runs (12 atoms, 16 k-points, bands at 6 k-points, light settings): 72 s to 2.9 min each on 32 vCPUs, summing to 11 min.", "BoltzTraP2, band interpolation and Boltzmann transport (12 atoms, 20 bands, 277 irreducible k-points): 10 s on 4 vCPUs (Intel Xeon).", "BoltzTraP2, band interpolation and search for valleys (12 atoms, 20 bands, 277 irreducible k-points): 11 s on 4 vCPUs (Intel Xeon).", "Together these used 8.7 vCPU-hours."]}}